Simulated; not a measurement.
{"formula": "MgRuSn", "space_group": "P4/nmm", "property": "band gap", "method": {"name": "HSE06, without phonons or spin–orbit coupling", "program": "dft", "known_error": "In our tests HSE06 closed several narrow gaps, of up to 0.3 eV, and an optical one of 0.75 eV. A zero can also be false where the real crystal has a lower symmetry."}, "values": {"band_gap_eV": 0.0, "band_gap_with_spin_orbit_eV": null}, "structure": {"origin_choice": 2, "cell": {"a": 4.362, "c": 6.27}, "sites": [["Mg", "2c", 0.25, 0.25, 0.2772], ["Ru", "2a", 0.75, 0.25, 0], ["Sn", "2c", 0.25, 0.25, 0.7553]], "relaxed_in": "r²SCAN", "starting_structure": "a calculated one from the Open Quantum Materials Database"}, "ground_state": {"method": "r²SCAN", "program": "dft", "energy_above_hull_meV_per_atom": 0, "band_gap_eV": 0.0, "band_gap_with_spin_orbit_eV": 0.0, "magnetic_order": "none"}, "notes_on_the_results": {"notes": ["HSE06 with spin–orbit coupling wasn't run, since so plain a metal would have no gap with it either."]}, "run_times": {"this_property": ["HSE06 single point with band energies (6 atoms, 108 k-points, bands at 6 k-points): 69 s on 16 vCPUs (AMD EPYC)."]}}